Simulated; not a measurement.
{"material": "amorphous B₂O₃ on monolayer WSe₂", "family": "amorphous insulators on monolayer channels", "design": {"channel": "WSe2", "host": "B", "guest": null, "share": 0.3, "nitrogen": 0}, "what": "one periodic stack of amorphous B₂O₃ and monolayer WSe₂, with two interfaces", "formula": "W12B62H8O97Se24", "method": "A stack is periodic, with one perfect trigonal prismatic sheet of 12 formula units between the two faces of a film of the insulator. The film was melted and quenched alone by the learned potential PET-MAD, with every mass set to 25 u, and four hydrogens on each face, which extra anions balance (two H₂O in an oxide). Restraints kept it within 21 Å, the anions apart, and each hydrogen on an anion near its face. That potential, with D3's dispersion, laid the sheet on the film and set the stack's height. Then r²SCAN+rVV10 relaxed its atoms for up to about eight steps at Γ, and r²SCAN at one other k-point lined up the sheet and the film's middle by the potentials at their atoms. The insulator's edges are medians over 6 cells of the glass alone, which PET-MAD quenched and r²SCAN relaxed. They are from PBE0 with 1/ε∞ of exact exchange, in one snapshot of PET-MAD's zero-point and 300 K vibrations. The sheet is cut from the 2H crystal, as r²SCAN+rVV10 relaxes that. Its edges are the free sheet's in HSE06, each moved as spin–orbit coupling moves r²SCAN's. The code is our DFT code, but for the crystal, the spin–orbit shifts and the glass's ε∞, which are VASP's.", "check_against_measurements": {"summary": "This method failed its check, against 20 barriers for holes by photoemission on MoS₂ and WS₂ of one or more layers. A change of insulator was 1.31 eV off (root mean square), where 0.5 was allowed and predicting no change gives 1.28. The values were 1.0 eV off, and the worst, one each of TiO₂ and ZnO, 2.5 eV. Three changes of channel on silica were 0.95 eV off, against 0.57. Six conduction edges by internal photoemission were from 0.4 eV too low to 1.4 eV too high. These figures are from before hydrogen was tethered to the anions in the melt. The channel's gap, which the barrier for electrons subtracts, is unchecked, as are the density, the permittivity and the bonds.", "properties": {}}, "caveats": ["The barriers rest on the dipoles of the film's faces, which the potential and the assumed amount of hydrogen set, and the standard errors leave that out. The potential feels no long-range field, and nothing keeps a film unpolarised. So a stack's barriers are for the film's middle, between faces whose own can differ by 2 eV. An insulator that is grown on a sheet may meet it quite differently, and its screening of the sheet's gap isn't included.", "A stack has a gap if r²SCAN gives it over 0.3 eV at its one k-point. The others are averaged in, and the mean is unsound if they are the majority.", "By our own rule, a cell is partly crystallised if its cations' strongest Bragg peak is over half a perfect crystal's. Glassy ones have 0.15 to 0.4 of it, and some lie between.", "The hybrid's gaps of these glasses can miss those of real films by about 2 eV either way. Silica's is 9.9 eV against a measured 8.9 (Afanas'ev and Stesmans, 2000).", "The quick quench leaves defects in some films, such as molecules of water, or silicon with under four anions."], "this_stack": {"electron_barrier_ev": 2.425, "hole_barrier_ev": 6.196, "r2scan_gap_at_one_k_point_ev": 2.296}, "mean_of_all_stacks": {"electron_barrier_ev": 2.712, "hole_barrier_ev": 5.909, "percent_with_a_gap": 100.0}, "partly_crystallised": false, "strongest_bragg_peak_of_the_cations": 0.142, "closest_pair_across_without_hydrogen": {"atoms": "Se–O", "angstrom": 3.07}, "hydrogens_on_no_anion": 0, "quench_ps": 14.7, "structure_from_learned_potential": {"lattice_angstrom": [[11.424, 0.0, 0.0], [-5.712, 9.894, 0.0], [0.0, 0.0, 27.0]], "sites_fractional": [["W", 0.1716, 0.6652, 0.0684], ["Se", 0.8393, 0.3329, 0.0072], ["Se", 0.84, 0.334, 0.1303], ["W", 0.3396, 0.0008, 0.0683], ["Se", 0.0056, 0.6655, 0.0066], ["Se", 0.0053, 0.6669, 0.1293], ["W", 0.1725, 0.1659, 0.068], ["Se", 0.8387, 0.8329, 0.0064], ["Se", 0.8398, 0.833, 0.1299], ["W", 0.3391, 0.4998, 0.0683], ["Se", 0.0058, 0.1662, 0.0065], ["Se", 0.0067, 0.1666, 0.1298], ["W", 0.5076, 0.8333, 0.0688], ["Se", 0.1725, 0.4994, 0.0066], ["Se", 0.1722, 0.4994, 0.13], ["W", 0.5064, 0.3332, 0.0685], ["Se", 0.173, 0.9996, 0.0063], ["Se", 0.1718, 0.9992, 0.1296], ["W", 0.6725, 0.6661, 0.0685], ["Se", 0.3398, 0.333, 0.0066], ["Se", 0.339, 0.3331, 0.1295], ["W", 0.8393, 0.9997, 0.0684], ["Se", 0.5063, 0.6664, 0.0069], ["Se", 0.5057, 0.6658, 0.1303], ["W", 0.6729, 0.1664, 0.0688], ["Se", 0.3401, 0.8329, 0.008], ["Se", 0.3394, 0.8332, 0.1295], ["W", 0.8387, 0.4997, 0.0685], ["Se", 0.5069, 0.1668, 0.0069], ["Se", 0.5059, 0.1666, 0.1302], ["W", 0.0055, 0.8329, 0.0678], ["Se", 0.6724, 0.4996, 0.0069], ["Se", 0.6727, 0.4998, 0.1303], ["W", 0.006, 0.3328, 0.0684], ["Se", 0.6729, 0.9998, 0.007], ["Se", 0.6735, 0.0001, 0.1304], ["O", 0.2461, 0.9114, 0.626], ["O", 0.9854, 0.5669, 0.4677], ["O", 0.2833, 0.1638, 0.2422], ["O", 0.6453, 0.4475, 0.8085], ["O", 0.7657, 0.8731, 0.6824], ["O", 0.9335, 0.9483, 0.3278], ["O", 0.518, 0.174, 0.3807], ["B", 0.1698, 0.1383, 0.3706], ["B", 0.7955, 0.4175, 0.7201], ["O", 0.1008, 0.5676, 0.6468], ["O", 0.3272, 0.751, 0.6312], ["B", 0.4048, 0.4448, 0.3179], ["O", 0.7665, 0.0693, 0.8783], ["B", 0.0604, 0.1438, 0.7249], ["B", 0.657, 0.4881, 0.7606], ["O", 0.4852, 0.1669, 0.7676], ["O", 0.1609, 0.6876, 0.5243], ["B", 0.5412, 0.3862, 0.8419], ["O", 0.7791, 0.1299, 0.5244], ["O", 0.7591, 0.4625, 0.6085], ["B", 0.3464, 0.8792, 0.6284], ["B", 0.3336, 0.4562, 0.6391], ["O", 0.5222, 0.7356, 0.8838], ["B", 0.4941, 0.1661, 0.4299], ["O", 0.7555, 0.5033, 0.4588], ["O", 0.3719, 0.2787, 0.519], ["O", 0.1045, 0.7501, 0.8018], ["O", 0.6503, 0.8979, 0.7832], ["O", 0.9812, 0.6809, 0.8787], ["B", 0.22, 0.2138, 0.654], ["O", 0.5413, 0.0176, 0.8934], ["O", 0.5736, 0.4084, 0.6597], ["O", 0.6427, 0.7076, 0.8186], ["B", 0.8594, 0.9097, 0.7201], ["B", 0.0235, 0.6115, 0.5151], ["O", 0.2462, 0.3601, 0.7892], ["O", 0.0657, 0.5223, 0.7891], ["O", 0.1818, 0.4837, 0.3436], ["O", 0.8994, 0.081, 0.4644], ["B", 0.3877, 0.0748, 0.7995], ["O", 0.2187, 0.8684, 0.4085], ["B", 0.1189, 0.3026, 0.4205], ["O", 0.041, 0.8301, 0.3577], ["B", 0.6662, 0.0069, 0.7571], ["B", 0.2337, 0.6173, 0.6355], ["B", 0.619, 0.222, 0.3458], ["B", 0.6123, 0.1861, 0.759], ["B", 0.1237, 0.358, 0.5022], ["O", 0.5706, 0.8132, 0.3807], ["O", 0.567, 0.2781, 0.4599], ["B", 0.3589, 0.4424, 0.8156], ["B", 0.8237, 0.6216, 0.2765], ["B", 0.8857, 0.0067, 0.2954], ["O", 0.5363, 0.4705, 0.4696], ["B", 0.9386, 0.3586, 0.3917], ["B", 0.7058, 0.8166, 0.7882], ["O", 0.6677, 0.1406, 0.3309], ["B", 0.0306, 0.5593, 0.6884], ["O", 0.3998, 0.4973, 0.531], ["B", 0.1748, 0.0346, 0.8409], ["B", 0.6048, 0.0305, 0.6152], ["O", 0.7021, 0.5599, 0.3008], ["O", 0.6694, 0.9575, 0.624], ["O", 0.1168, 0.908, 0.8611], ["O", 0.6854, 0.021, 0.707], ["O", 0.9346, 0.5844, 0.5529], ["O", 0.8227, 0.8434, 0.7646], ["O", 0.0188, 0.3371, 0.4229], ["O", 0.1956, 0.3415, 0.4634], ["O", 0.8216, 0.3482, 0.5467], ["O", 0.3469, 0.1117, 0.577], ["B", 0.4244, 0.9415, 0.8676], ["O", 0.4927, 0.401, 0.3349], ["B", 0.8987, 0.1549, 0.5036], ["B", 0.5215, 0.6731, 0.8411], ["O", 0.4012, 0.5763, 0.8207], ["O", 0.9109, 0.7559, 0.2855], ["O", 0.2185, 0.1355, 0.3246], ["O", 0.3989, 0.0524, 0.4516], ["O", 0.2092, 0.0909, 0.6463], ["B", 0.7451, 0.0875, 0.345], ["O", 0.7855, 0.8891, 0.4163], ["B", 0.1775, 0.6004, 0.258], ["B", 0.7059, 0.947, 0.671], ["O", 0.4002, 0.9754, 0.8221], ["O", 0.2922, 0.3239, 0.6239], ["B", 0.6909, 0.344, 0.8892], ["O", 0.0521, 0.3366, 0.8321], ["B", 0.5818, 0.611, 0.4537], ["O", 0.9851, 0.4734, 0.8728], ["O", 0.3232, 0.8242, 0.888], ["O", 0.305, 0.354, 0.2862], ["O", 0.4755, 0.9865, 0.6288], ["O", 0.7892, 0.0377, 0.3082], ["B", 0.3476, 0.931, 0.4259], ["O", 0.2682, 0.521, 0.6243], ["O", 0.908, 0.4446, 0.6942], ["B", 0.1392, 0.9159, 0.3899], ["B", 0.4161, 0.2391, 0.56], ["O", 0.7007, 0.2856, 0.729], ["B", 0.228, 0.6177, 0.5214], ["B", 0.82, 0.021, 0.424], ["O", 0.8458, 0.3911, 0.4119], ["O", 0.1281, 0.1178, 0.8567], ["O", 0.9391, 0.0385, 0.2488], ["B", 0.6748, 0.1103, 0.8857], ["B", 0.4268, 0.4091, 0.5079], ["O", 0.0174, 0.2504, 0.5247], ["O", 0.1531, 0.6776, 0.2243], ["O", 0.4443, 0.5207, 0.6691], ["B", 0.836, 0.4617, 0.5697], ["B", 0.8638, 0.4836, 0.4466], ["B", 0.6186, 0.4337, 0.3195], ["O", 0.4342, 0.8837, 0.4196], ["O", 0.6711, 0.1567, 0.5943], ["O", 0.4157, 0.5609, 0.3318], ["B", 0.0821, 0.6438, 0.7727], ["O", 0.5504, 0.686, 0.4842], ["B", 0.0715, 0.7776, 0.847], ["O", 0.0615, 0.4834, 0.2716], ["O", 0.4241, 0.3869, 0.8406], ["B", 0.6248, 0.4106, 0.46], ["O", 0.3362, 0.7083, 0.3606], ["O", 0.1618, 0.2341, 0.695], ["O", 0.7827, 0.0932, 0.3941], ["B", 0.9197, 0.544, 0.8819], ["B", 0.2693, 0.0398, 0.6165], ["O", 0.5547, 0.4947, 0.737], ["B", 0.4392, 0.626, 0.5142], ["O", 0.5611, 0.3152, 0.8791], ["O", 0.8516, 0.5554, 0.241], ["O", 0.1553, 0.0399, 0.4029], ["O", 0.1544, 0.4808, 0.52], ["O", 0.1367, 0.2346, 0.3829], ["B", 0.7593, 0.2119, 0.5562], ["B", 0.1107, 0.2966, 0.7957], ["O", 0.2781, 0.0898, 0.8072], ["O", 0.7877, 0.477, 0.8971], ["O", 0.7755, 0.5196, 0.7366], ["B", 0.6632, 0.7898, 0.4007], ["O", 0.9869, 0.0117, 0.7114], ["B", 0.5255, 0.4747, 0.6874], ["B", 0.0369, 0.4476, 0.8315], ["O", 0.6628, 0.342, 0.3224], ["O", 0.0261, 0.1895, 0.7664], ["B", 0.9608, 0.845, 0.3238], ["O", 0.5431, 0.334, 0.5752], ["O", 0.639, 0.6562, 0.4104], ["O", 0.7254, 0.2469, 0.8916], ["O", 0.6492, 0.1013, 0.7817], ["O", 0.0849, 0.6614, 0.7228], ["O", 0.9443, 0.3551, 0.3416], ["B", 0.0667, 0.4393, 0.3185], ["O", 0.3003, 0.6401, 0.2765], ["B", 0.4416, 0.7958, 0.386], ["B", 0.2689, 0.2204, 0.2848], ["O", 0.367, 0.6874, 0.5219], ["B", 0.6232, 0.3988, 0.6149], ["B", 0.3109, 0.5976, 0.3271], ["H", 0.9036, 0.0867, 0.2309], ["H", 0.2324, 0.7647, 0.2201], ["H", 0.3205, 0.2306, 0.2163], ["H", 0.947, 0.6002, 0.2329], ["H", 0.8536, 0.1468, 0.8707], ["H", 0.0514, 0.0698, 0.8782], ["H", 0.3375, 0.8197, 0.9232], ["H", 0.4315, 0.7119, 0.8929]]}, "structure_after_r2scan": {"lattice_angstrom": [[11.424, 0.0, 0.0], [-5.712, 9.894, 0.0], [0.0, 0.0, 27.0]], "sites_fractional": [["W", 0.2201, 0.6498, 0.0686], ["Se", 0.8891, 0.3188, 0.0065], ["Se", 0.8889, 0.3178, 0.1302], ["W", 0.3888, 0.9866, 0.068], ["Se", 0.0546, 0.6502, 0.0063], ["Se", 0.0547, 0.6513, 0.1306], ["W", 0.2217, 0.1506, 0.0681], ["Se", 0.8885, 0.8174, 0.0063], ["Se", 0.8896, 0.8181, 0.13], ["W", 0.3883, 0.4857, 0.0687], ["Se", 0.0558, 0.1518, 0.0061], ["Se", 0.0557, 0.1519, 0.1297], ["W", 0.5583, 0.8185, 0.0682], ["Se", 0.2226, 0.4852, 0.0063], ["Se", 0.2213, 0.4851, 0.1308], ["W", 0.5559, 0.3184, 0.0688], ["Se", 0.2217, 0.9848, 0.0059], ["Se", 0.2219, 0.9842, 0.1301], ["W", 0.722, 0.6511, 0.0686], ["Se", 0.3892, 0.319, 0.0068], ["Se", 0.3883, 0.3182, 0.1299], ["W", 0.8891, 0.985, 0.0679], ["Se", 0.5558, 0.6503, 0.0067], ["Se", 0.556, 0.652, 0.1306], ["W", 0.7223, 0.1515, 0.0681], ["Se", 0.3893, 0.8171, 0.0077], ["Se", 0.3901, 0.8193, 0.1288], ["W", 0.8885, 0.4849, 0.0687], ["Se", 0.5559, 0.1531, 0.0064], ["Se", 0.5556, 0.1513, 0.1303], ["W", 0.0558, 0.8178, 0.0681], ["Se", 0.7212, 0.4845, 0.0072], ["Se", 0.7225, 0.4852, 0.1308], ["W", 0.056, 0.3188, 0.0681], ["Se", 0.7229, 0.9852, 0.0059], ["Se", 0.7234, 0.9857, 0.13], ["O", 0.2265, 0.9104, 0.6226], ["O", 0.9521, 0.5507, 0.4695], ["O", 0.2412, 0.1652, 0.2394], ["O", 0.6485, 0.4799, 0.8094], ["O", 0.7443, 0.8877, 0.6917], ["O", 0.9256, 0.9244, 0.3187], ["O", 0.5194, 0.1339, 0.3663], ["B", 0.1404, 0.1248, 0.3682], ["B", 0.7867, 0.4488, 0.7198], ["O", 0.095, 0.5833, 0.6491], ["O", 0.316, 0.7564, 0.6241], ["B", 0.3936, 0.4316, 0.3234], ["O", 0.7957, 0.094, 0.8706], ["B", 0.0556, 0.1581, 0.7288], ["B", 0.6506, 0.5168, 0.7617], ["O", 0.4782, 0.1937, 0.7682], ["O", 0.1295, 0.6721, 0.5253], ["B", 0.5492, 0.4053, 0.8434], ["O", 0.7425, 0.1315, 0.5202], ["O", 0.7196, 0.4638, 0.6058], ["B", 0.3283, 0.8808, 0.6185], ["B", 0.3123, 0.458, 0.6397], ["O", 0.5051, 0.7419, 0.8963], ["B", 0.4815, 0.1671, 0.409], ["O", 0.7198, 0.4821, 0.4637], ["O", 0.3914, 0.2905, 0.5164], ["O", 0.1121, 0.7646, 0.8061], ["O", 0.6284, 0.9232, 0.7892], ["O", 0.9929, 0.7005, 0.8838], ["B", 0.2132, 0.2181, 0.6566], ["O", 0.5694, 0.0344, 0.8881], ["O", 0.5501, 0.4182, 0.6633], ["O", 0.6276, 0.738, 0.8268], ["B", 0.8426, 0.9326, 0.7281], ["B", 0.9923, 0.6004, 0.5162], ["O", 0.2478, 0.3699, 0.7959], ["O", 0.0576, 0.53, 0.7946], ["O", 0.1652, 0.4688, 0.3496], ["O", 0.8495, 0.0742, 0.4578], ["B", 0.3869, 0.1036, 0.8028], ["O", 0.2083, 0.8667, 0.411], ["B", 0.0842, 0.2904, 0.4144], ["O", 0.0334, 0.8168, 0.3574], ["B", 0.6466, 0.0295, 0.7609], ["B", 0.2222, 0.6247, 0.6332], ["B", 0.6127, 0.1989, 0.3293], ["B", 0.6068, 0.2178, 0.7597], ["B", 0.0907, 0.3461, 0.496], ["O", 0.5576, 0.8198, 0.3836], ["O", 0.5291, 0.2994, 0.4222], ["B", 0.3578, 0.4539, 0.8237], ["B", 0.8241, 0.5927, 0.2764], ["B", 0.8689, 0.9662, 0.2833], ["O", 0.5109, 0.4745, 0.4625], ["B", 0.9123, 0.3641, 0.3892], ["B", 0.6888, 0.8474, 0.797], ["O", 0.6729, 0.1326, 0.3091], ["B", 0.0275, 0.5782, 0.691], ["O", 0.3847, 0.4949, 0.5291], ["B", 0.1678, 0.0517, 0.8438], ["B", 0.5857, 0.0257, 0.613], ["O", 0.6942, 0.5435, 0.2943], ["O", 0.63, 0.9415, 0.6303], ["O", 0.1154, 0.9251, 0.8627], ["O", 0.6492, 0.0274, 0.71], ["O", 0.9049, 0.5816, 0.5539], ["O", 0.8101, 0.8803, 0.7747], ["O", 0.9839, 0.3251, 0.4177], ["O", 0.1611, 0.3275, 0.4574], ["O", 0.7883, 0.3467, 0.5472], ["O", 0.2868, 0.098, 0.5682], ["B", 0.4417, 0.9751, 0.8694], ["O", 0.4858, 0.387, 0.3305], ["B", 0.8575, 0.1503, 0.4972], ["B", 0.5069, 0.6884, 0.8518], ["O", 0.3899, 0.5842, 0.8316], ["O", 0.9137, 0.726, 0.2846], ["O", 0.2003, 0.1338, 0.3237], ["O", 0.395, 0.071, 0.4403], ["O", 0.2052, 0.0958, 0.6493], ["B", 0.7432, 0.076, 0.328], ["O", 0.7845, 0.8975, 0.4032], ["B", 0.225, 0.6389, 0.2698], ["B", 0.6748, 0.9497, 0.6775], ["O", 0.411, 0.0124, 0.8254], ["O", 0.2739, 0.3262, 0.6247], ["B", 0.706, 0.3582, 0.8854], ["O", 0.0539, 0.3495, 0.8379], ["B", 0.5559, 0.613, 0.4479], ["O", 0.0081, 0.4996, 0.8815], ["O", 0.3357, 0.871, 0.8934], ["O", 0.2929, 0.3571, 0.2895], ["O", 0.4538, 0.9896, 0.6087], ["O", 0.7819, 0.0111, 0.2956], ["B", 0.3391, 0.936, 0.4264], ["O", 0.25, 0.5233, 0.6219], ["O", 0.8977, 0.4736, 0.6936], ["B", 0.1258, 0.9083, 0.3896], ["B", 0.3885, 0.2252, 0.5602], ["O", 0.6916, 0.3174, 0.7289], ["B", 0.1989, 0.6051, 0.5194], ["B", 0.8042, 0.025, 0.4119], ["O", 0.8118, 0.3804, 0.4123], ["O", 0.1086, 0.1257, 0.8574], ["O", 0.902, 0.9655, 0.2352], ["B", 0.7012, 0.1309, 0.8804], ["B", 0.4204, 0.4145, 0.5049], ["O", 0.9797, 0.2407, 0.5178], ["O", 0.2468, 0.7153, 0.2285], ["O", 0.4158, 0.5233, 0.6729], ["B", 0.8011, 0.4604, 0.5696], ["B", 0.8293, 0.4681, 0.4488], ["B", 0.6071, 0.4161, 0.3113], ["O", 0.4224, 0.8836, 0.4276], ["O", 0.6767, 0.1573, 0.6005], ["O", 0.3993, 0.5316, 0.3505], ["B", 0.0841, 0.6548, 0.778], ["O", 0.5156, 0.6821, 0.4772], ["B", 0.0787, 0.7956, 0.851], ["O", 0.0894, 0.5401, 0.2794], ["O", 0.4306, 0.4032, 0.8462], ["B", 0.5926, 0.4104, 0.4472], ["O", 0.3195, 0.6671, 0.3894], ["O", 0.1629, 0.2404, 0.6994], ["O", 0.7791, 0.0971, 0.3775], ["B", 0.9345, 0.5642, 0.8864], ["B", 0.2417, 0.0359, 0.6134], ["O", 0.5426, 0.5167, 0.7397], ["B", 0.4118, 0.6193, 0.5105], ["O", 0.5752, 0.3252, 0.8744], ["O", 0.8579, 0.5134, 0.2501], ["O", 0.1332, 0.0293, 0.4007], ["O", 0.1296, 0.4691, 0.5153], ["O", 0.0888, 0.2074, 0.3797], ["B", 0.7363, 0.2119, 0.5568], ["B", 0.112, 0.3107, 0.801], ["O", 0.2752, 0.1141, 0.8116], ["O", 0.7977, 0.4926, 0.893], ["O", 0.767, 0.5516, 0.7353], ["B", 0.6569, 0.7957, 0.3966], ["O", 0.9703, 0.0279, 0.7147], ["B", 0.5041, 0.486, 0.6911], ["B", 0.0416, 0.4623, 0.8386], ["O", 0.6452, 0.3202, 0.3101], ["O", 0.0264, 0.2109, 0.7692], ["B", 0.9565, 0.8232, 0.3198], ["O", 0.498, 0.2864, 0.59], ["O", 0.6347, 0.6655, 0.4091], ["O", 0.7476, 0.2663, 0.8878], ["O", 0.6514, 0.1392, 0.7825], ["O", 0.0894, 0.6715, 0.7277], ["O", 0.9343, 0.3973, 0.3405], ["B", 0.0655, 0.4668, 0.3229], ["O", 0.3256, 0.6573, 0.3006], ["B", 0.4277, 0.7847, 0.3996], ["B", 0.2453, 0.2211, 0.2841], ["O", 0.3374, 0.6768, 0.5212], ["B", 0.5876, 0.3887, 0.6194], ["B", 0.3038, 0.5809, 0.3464], ["H", 0.8603, 0.0011, 0.2134], ["H", 0.341, 0.7834, 0.2265], ["H", 0.2808, 0.2324, 0.2137], ["H", 0.9535, 0.539, 0.2541], ["H", 0.8858, 0.1724, 0.867], ["H", 0.028, 0.072, 0.8767], ["H", 0.3613, 0.8542, 0.9258], ["H", 0.4162, 0.6985, 0.9107]]}, "definitions": "The barrier for holes is the channel's valence edge less the insulator's, and that for electrons is the insulator's conduction edge less the channel's. By our own rule, the glass's valence edge passes over one filled level for every 20 anions, which in oxides usually puts it 0.2 to 0.7 eV under the highest, and with nitrogen can put it further. Its conduction edge passes over up to as many empty levels that are spread over fewer than ten atoms.", "run_times": ["r²SCAN and HSE06 on the channel in our DFT code, 2 runs (3 to 12 atoms): 24 to 45 s each on 16 vCPUs (AMD EPYC, Intel Xeon).", "melt, quench and vibrations of the glass with PET-MAD, 6 runs (130 atoms): 1,594 to 1,760 s each on 4 vCPUs (Intel Xeon).", "r²SCAN relaxation of the glass in our DFT code, 6 runs (130 atoms): 505 to 1,236 s each on 16 vCPUs (AMD EPYC, Intel Xeon).", "levels of the glass in our DFT code, once with HSE06 and twice with dielectric-dependent PBE0, 6 runs (130 atoms): 222 to 370 s each on 16 vCPUs (AMD EPYC, Intel Xeon).", "melt and quench of the film with PET-MAD, 16 runs (167 atoms): 1,559 to 3,298 s each on 4 vCPUs (AMD EPYC, Intel Xeon).", "relaxation of the sheet on the film with PET-MAD and D3, 16 runs (203 atoms): 525 to 1,056 s each on 4 vCPUs (AMD EPYC).", "r²SCAN+rVV10 relaxation of the stack in our DFT code, 16 runs (203 atoms): 72 to 227 s each on 16 vCPUs (AMD EPYC, Intel Xeon)."]}